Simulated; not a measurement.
{"formula": "YBi2O4At", "space_group": "P4/mmm", "property": "refractive index and optical absorption", "method": {"name": "r²SCAN with spin–orbit coupling, by independent particles, with the shift that would give HSE06's gap without the coupling, and without excitons, local fields or phonons", "program": "dft", "known_error": "In our tests it missed 15 measured gaps of compounds of Tl, Pb or Bi by 0.4 eV on average, mostly too low, and eight refractive indices were 4% too high."}, "notes": ["Each transition is smeared by 0.1 eV, which limits how well an onset is placed.", "The remaining notes are on the crystal's structure and ground state.", "Nearly all the compounds of At from which the hull is built are copies of like elements' compounds, so a missing competing phase is likelier than usual.", "Spin–orbit coupling, left out unless a result names it, is strong in At. In our r²SCAN tests it raised four astatides' formation energies by 0.2 eV per At atom, lowered KAtF₄'s by as much, and narrowed the astatides' gaps by up to 0.9 eV.", "The ground state's two gaps alone don't show whether spin–orbit coupling has inverted the bands.", "With spin–orbit coupling a gap in r²SCAN is usually too narrow, unless the bands are inverted, so it needn't be nearer the real one than the gap without."], "caution": "Some of these results are doubtful; see the notes after them.", "values": {"refractive_index_at_long_wavelengths": 2.83, "electronic_permittivity": 8.02, "refractive_index_at_589_nm": 2.82, "refractive_index_at_589_nm_by_polarisation": {"across c": 2.81, "along c": 2.86}, "birefringence_at_long_wavelengths": 0.32, "birefringence_at_589_nm": 0.054, "abbe_number": null, "onset_of_direct_absorption_at_1_per_μm_eV": 0.76, "onset_above_band_gap_eV": 0.07, "onset_of_direct_absorption_at_10_per_μm_eV": 2.31, "direct_absorption_at_589_nm_per_μm": 7.9, "efficiency_of_an_ideal_solar_cell_0.5_μm_thick_by_direct_absorption_percent": 21.4}, "structure": {"cell": {"a": 3.924, "c": 9.844}, "sites": [["Y", "1a", 0, 0, 0], ["Bi", "2h", 0.5, 0.5, 0.2496], ["O", "4i", 0, 0.5, 0.1392], ["At", "1b", 0, 0, 0.5]], "relaxed_in": "r²SCAN", "starting_structure": "a guess, made by putting other elements into another crystal's structure, with its cell estimated from like compounds, by learned potentials and a fit to DFT's volumes"}, "ground_state": {"method": "r²SCAN", "program": "dft", "energy_above_hull_meV_per_atom": 0, "magnetic_order": "none"}, "notes_on_the_results": {"notes": ["Every transition is moved up by 0.35 eV, which without the coupling would make the least direct gap 1.85 eV, as in HSE06. The coupling narrows r²SCAN's least direct gap by 1.12 eV, to 0.38 eV, which the shift makes 0.73 eV. It narrows r²SCAN's band gap by 0.53 eV, and the same change turns the 1.23 eV in HSE06 into 0.69 eV.", "Some polarisation reaches 1 per μm at 0.73 eV, and at 1.59 eV all of them do, a spread of 0.86 eV. By axis, it is first reached at 0.73 eV across c and 1.59 eV along c.", "Up to 8 eV, the mean ε₂, smoothed by 0.1 eV, has peaks of 1.9 at 1.2 eV, 3.5 at 2.6 eV, 7.2 at 5.0 eV and 6.4 at 6.8 eV.", "Light of 589 nm lies above the direct gap, so the index there is the real part of a complex one, which we haven't tested and which can change fast with the wavelength. The mean index rises by 0.0960 from 656 to 486 nm, for an Abbe number of 19.0, which doesn't count, since the crystal absorbs at or near those wavelengths.", "Sunlight (AM1.5G) offers 60.8 mA/cm² above the band gap of 0.69 eV, of which a film 500 nm thick on a mirror, with no reflection at its front, absorbs 56.1. With only the radiative loss of a perfect absorber with that gap, a film's efficiency would be 21.4%.", "Without the coupling, by the same functional and shift, absorption would reach 1 per μm at 1.87 eV, which is 0.64 eV above its band gap of 1.23 eV; the spread between polarisations would be 0.81 eV; at 589 nm the absorption would be 3.5 per μm and the index 2.84; a film's efficiency would be 14.4%.", "The remaining notes are on the crystal's structure and ground state.", "At its size, the gap in r²SCAN is typically 20 to 40% too narrow, by our tests, and can be under half the real one."]}, "run_times": {"this_property": ["r²SCAN single point, 2 runs (8 atoms): 3 s (64 k-points) and 7 s (256 k-points) on 4 vCPUs (AMD EPYC).", "HSE06 single point with band energies (8 atoms, 147 k-points, bands at 4 k-points): 22 s on 16 vCPUs (Intel Xeon).", "r²SCAN+SOC single point with band energies (8 atoms, 100 k-points, with a search for the band edges over many further k-points): 48 s on 16 vCPUs (Intel Xeon).", "r²SCAN+SOC single point with independent-particle optics (8 atoms, 216 k-points, 13,824-point k-mesh for the optics, 72 empty bands): 18 min on 32 vCPUs (Intel Xeon).", "r²SCAN single point with independent-particle optics (8 atoms, 216 k-points, 13,824-point k-mesh for the optics, 36 empty bands): 3.6 min on 16 vCPUs (Intel Xeon).", "r²SCAN single point with independent-particle optics (8 atoms, 200 k-points, 36 empty bands, k·p interpolation between the k-points): 70 s on 4 vCPUs (AMD EPYC).", "Together these used 11 vCPU-hours."]}}